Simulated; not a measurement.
{"formula": "Cs3Np3ZrSe8", "space_group": "R-3m", "property": "magnetic ground state among collinear orders", "method": {"name": "r²SCAN+rVV10", "program": "dft", "known_error": "On compounds of Ce, Yb and the actinides in our tests, it told rightly whether a magnet has a net moment or is an antiferromagnet in 29 of 41, and gave moments to 30 of 43 that have no magnetic order."}, "notes": ["The moments are spins alone, and a site's is that within a sphere whose radius is about 0.4 of its atom's shortest bond.", "A label such as Se1 counts that element's sites, in the structure's order.", "The values with spin–orbit coupling rest on a further run, with no atom moved and the spins started along c. All the others leave it out. A small change in an actinide's spin doesn't show that the coupling matters little.", "A partly filled 5f shell has several states in r²SCAN, and a calculation can end in one that is up to 0.1 eV per atom above the lowest, with another gap and another ranking of the magnetic orders.", "The moments on neptunium are the spins alone, without the orbital moment, which opposes the spin and is usually as large or larger. The real moments on neptunium, and their order, may be quite different, or they may vanish.", "r²SCAN puts the filled 5f levels of neptunium too high and the empty ones too low, so the real gap may be much wider than r²SCAN's.", "The ground state's two gaps alone don't show whether spin–orbit coupling has inverted the bands.", "With spin–orbit coupling a gap in r²SCAN+rVV10 is usually too narrow, unless the bands are inverted, so it needn't be nearer the real one than the gap without."], "caution": "Some of these results are doubtful; see the notes after them.", "values": {"magnetic_order": "ferromagnetic", "kind_of_order_is_decided_in_this_method": false, "net_moment_μB_per_formula_unit": 12.0, "magnetisation_T": 0.27, "site_moments_μB": {"Np": 3.71, "Zr": 0.08, "Se1": -0.05}, "with_spin_orbit": {"sizes_of_spin_moments_μB": {"Np": 3.56}, "net_spin_moment_μB_per_formula_unit": 11.64}, "without_it_on_the_same_k_points": {"sizes_of_spin_moments_μB": {"Np": 3.71}, "net_spin_moment_μB_per_formula_unit": 12.0}, "list_of_orders": null}, "structure": {"cell": {"a": 8.422, "c": 25.349}, "sites": [["Cs", "9d", 0.5, 0, 0.5], ["Np", "9e", 0.5, 0, 0], ["Zr", "3a", 0, 0, 0], ["Se", "6c", 0, 0, 0.2698], ["Se", "18h", 0.156, 0.844, 0.0604]], "relaxed_in": "r²SCAN+rVV10", "starting_structure": "a calculated one from the Alexandria database"}, "ground_state": {"method": "r²SCAN+rVV10", "program": "dft", "energy_above_hull_meV_per_atom": null}, "notes_on_the_results": {"notes": ["The magnetic order is undecided, since the lowest states are too close to rank with confidence. One of them has opposed spins and no net moment, and the values are for another.", "This is the lowest state found from six collinear starts. With the full k-points, and relaxed only where that promised a gain, the best other state lies within 0.1 meV per Np of it. The gap depends on the order: in r²SCAN+rVV10 and on the same k-points, another state, with opposed spins and no net moment, has a gap that is 0.09 eV wider.", "The runs that ranked the magnetic orders may have filled the f orbitals differently, so the energies of the first, rougher runs aren't listed.", "A run with spin–orbit coupling can settle in several states, so it was started both afresh and from the saved density of a run without the coupling. The start from the density gives the values with the coupling, since it ended 41 meV per Np atom below the fresh start, which had no gap, or one under 0.05 eV. These starts can't rule out a still lower state. Each run that read the density was on the DFT code, and its time includes a repeat of the run that saved it."]}}